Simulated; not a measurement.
{"step": "Si3H8* → SiH3SiH2* + SiH3*", "covered_by": "iPr-amd*, 2 in the cell, or 1.3 a nm²", "abbreviations": {"iPr-amd": "N,N'-diisopropylacetamidinate, C8H17N2"}, "face": "CoSi₂(111)", "about": "Part of a network of reactions for the thermal atomic layer deposition of CoSi2 on itself. In rev-vdW-DF2 it had the lowest surface energy of 18 endings of 9 low-index faces that aren't polar, each in its smallest cell, at chemical potentials midway between those of the film's equilibria with its two neighbouring solids. In rev-vdW-DF2's tests of this slab with Cl, CO and an adatom, a finer k-mesh than the energies' moved an energy of adsorption by up to 0.02 eV (1.6%), a wider cell (where the site was the same) by 0.01 eV (1.2%), and more held layers by 0.09 eV (7.5%), where the percentages are of those energies' mean size.", "method": "Plane-wave PAW DFT in our DFT code. rev-vdW-DF2 made the structures and vibrations, from starts that learned potentials proposed, and r²SCAN+rVV10, optB88-vdW and RPBE are single points on those structures. optB88-vdW is close kin to rev-vdW-DF2, so their agreement shows little. RPBE has no dispersion, so it binds large fragments too weakly, to the slab and to each other. A star marks what is adsorbed. Energies are electronic, with no zero-point energy unless they say so. PET-MAD ran with D3 dispersion. The slab is Co48Si96, with its lowest 72 atoms held, in a cell of 1.49 nm² by 32.5 Å, with a dipole correction. Its k-mesh is 2×2 shifted for structures and 3×3 shifted for energies, which are extrapolated from a Gaussian smearing of 0.2 eV. Each energy had a search for lower electronic states. rev-vdW-DF2's also tested for a magnet, and the other methods have spin only where it found one. In a bond or a structure the slab's atoms are marked (s) and the layer's (l), and z is from the slab's highest atom under the layer alone. Atoms count as bonded within 1.22 times the sum of their covalent radii plus 0.1 Å, and hollows of different stacking aren't told apart. Wavenumbers are with the slab held still, so by the reduced mass the stretch of a bond to one of its atoms is too low, by up to about half where that atom is much the lighter. The layer is held still too, so the stretch of a heavy atom's bond to one of its light atoms can be several times too low. The layer's copies are spectators, and whatever the equation names is added to them. Every structure has that same count, which stay whole on the slab but are arranged anew, and its energy is taken against the layer alone, as its own search arranged it, which needn't be the lowest way. What is added can squeeze the spectators into the rest of a small cell, which can cost more than on a wide face at this coverage. Only a metal atom that is added, bare or in a complex, may bond to spectators, and not if one of its ligands is their like. Any other bond to one counts as another species, and so as another step. Whether such a layer would form, or last at a process's temperature, isn't tested here. Each reactant and product is at its lowest found, in a cell of its own with the whole layer. But Si3H8* was sought by landing the free molecule, so a lower form may lie behind a barrier. A path may pass through such a form, and the values still count from the given one.", "the_layer_alone_in_rev-vdW-DF2": {"copies_by_their_bonds": {"N to 1 Co; N to 1 Si": 2}}, "search": "The learned potential PET-MAD began 36 scans and 80 guesses with the bonds half made, tried tops in 64 further arrangements of the spectators, and refined the lowest. DFT tried 4 of its lowest paths, and a lower one may exist. Moves between sites, of the spectators too, are taken to be faster than the step.", "known_errors": ["Against 15 barriers of small molecules on Ru, Rh, Ir and NiAl, derived from measurements (three are those of functionals that match molecular beams, one of them RPBE), the mean absolute error was 0.41 eV (46% of the mean size) in rev-vdW-DF2, 0.50 (55%) in r²SCAN+rVV10, 0.35 (39%) in optB88-vdW and 0.16 (18%) in RPBE. On average rev-vdW-DF2 put the 7 from the gas 0.56 eV (77%) too low, the 5 splittings on the surface 0.29 eV (31%) too low and the 3 recombinations 0.28 eV (22%) too high. In rev-vdW-DF2, 29 differences between them of over 0.2 eV (0.87 on average) were 58% off, and 86% had the right sign. So rev-vdW-DF2 missed our pass mark (0.2 eV and 25%, with differences under 50% off and 85% right in sign). RPBE met it. Trends between faces are barely tested. No measured case had a halogen, a precursor or a large ligand, or was on Mo or a silicide.", "That check is of clean faces. Among spectators only two values were checked, water's binding among O on Ru and CO's barrier to burning among O on Rh (with 0.44 of a layer, against the measured 0.5), and the mean absolute error was 0.18 eV (20% of the mean size) in rev-vdW-DF2, 0.33 (37%) in r²SCAN+rVV10, 0.18 (21%) in optB88-vdW and 0.27 (30%) in RPBE. These are too few for a pass.", "A lower arrangement may exist. A fragment that is no step's reactant has seldom had such a start.", "Of 161 random states and tops on covered faces, a search twice as long from another seed found one lower by over 0.1 eV for 29 (18%), by 1.12 eV at most, and only a higher one for 25. It found one for 1 of the 2 that had none.", "In 14 random cases with no spin in the narrower cells, VASP's r²SCAN+rVV10 gave the saddles' heights over their two ends within 0.008 eV of this program's on average (1.0% of their mean size), and 0.04 eV at worst."], "outcome": "On the lowest proposed path DFT couldn't converge this step's saddle, so the barrier is only an estimate, which may be too high or too low. The top is no stationary point: DFT relaxed it with its reacting coordinates held where PET-MAD's path was highest, and with springs on any other bond within the adsorbate that was about to part. ", "top_above_the_reactants_eV": {"clean": {"rev-vdW-DF2": 0.76, "r²SCAN+rVV10": 0.73, "optB88-vdW": 0.88, "RPBE": 0.97}}, "top_above_the_free_molecule_eV": {"clean": {"rev-vdW-DF2": 0.24, "r²SCAN+rVV10": 0.24, "optB88-vdW": 0.26, "RPBE": 1.26}}, "top_above_the_products_eV": {"clean": {"rev-vdW-DF2": 2.59, "r²SCAN+rVV10": 3.16, "optB88-vdW": 2.3, "RPBE": 2.45}}, "reaction_energy_eV": {"covered": {"rev-vdW-DF2": -1.27, "r²SCAN+rVV10": -1.76, "optB88-vdW": -0.97, "RPBE": 0.17, "range": "1.93 eV, 185% of their mean size (0.79 eV without RPBE)", "signs": "differ, but only by RPBE's"}, "clean": {"rev-vdW-DF2": -1.83, "r²SCAN+rVV10": -2.43, "optB88-vdW": -1.42, "RPBE": -1.48}}, "in_rev-vdW-DF2": {"apart": {"Si3H8*": "it lies clear of the slab", "SiH3SiH2*": "Si to 1 Co and 2 Si", "SiH3*": "Si to 1 Co and 1 Si; H to 1 Si"}, "at_the_top": {"bonds_to_the_slab_Å": {"Si8–Co(s)": [2.31], "Si8–Si(s)": [2.65, 2.76], "H9–Si(s)": [1.58]}, "own_bonds_Å": {"Si1–H2": 1.5, "Si1–H3": 1.5, "Si1–H4": 1.5, "Si1–Si5": 2.35, "Si5–H6": 1.5, "Si5–H7": 1.5, "Si8–H9": 1.79, "Si8–H10": 1.51, "Si8–H11": 1.51}, "bader_charge_e": -0.66, "bader_charges_e": {"Si1": 1.82, "Si5": 1.23, "Si8": 1.53}, "work_function_eV": {"the_layer_alone": 3.42, "with_it": 3.74}, "wavenumbers_cm-1": "132i 31 55 80 92 127 139 173 247 312 342 412 424 458 504 572 580 644 674 850 893 898 920 922 1007 1573 2019 2027 2072 2094 2115 2118 2129", "to_the_nearest_spectators_Å": ["H11–H(l) 2.15", "Si5–H(l) 3.02"]}}, "notes": ["Some of the clean face's values are from a cell of another width.", "In RPBE the reactant lies above the free molecule at this structure, so barriers and rates from that state mean little there."], "notes_on_the_results": {"doubts": ["SiH3SiH2* on the clean face is 0.34 eV higher in rev-vdW-DF2 in the lowest pose found with no bond past the usual limit."]}, "run_times": ["a search for a fragment's layers with the learned potential PET-MAD (279 atoms): 5,493 s on 16 vCPUs (AMD EPYC).", "anneals by molecular dynamics, and relaxations with a learned potential, and not DFT (198 atoms): 154 s on one shared H100.", "relaxations with a learned potential, and not DFT (198 atoms): 2 s on one shared H100.", "rev-vdW-DF2 relaxation of a slab in our DFT code, 4 runs (198 atoms): 214 to 551 s each on 16 vCPUs (AMD EPYC).", "rev-vdW-DF2 single point on a slab in our DFT code, with a search for lower electronic states, 2 runs (198 atoms): 123 to 1,160 s each on 16 vCPUs (AMD EPYC, Intel Xeon).", "a search for a fragment's poses with the learned potential PET-MAD (155 atoms): 873 s on 16 vCPUs (AMD EPYC).", "a search for a step's saddles with the learned potential PET-MAD, 2 runs (155 to 209 atoms): 4,178 to 10,156 s each on 16 vCPUs (AMD EPYC).", "a search for a fragment's poses among spectators with the learned potential PET-MAD (209 atoms): 1,231 s on 16 vCPUs (AMD EPYC).", "rev-vdW-DF2 search for a saddle and its ends in our DFT code, with the learned potential PET-MAD choosing the steps (209 atoms): 20,440 s on 16 vCPUs (Intel Xeon).", "r²SCAN+rVV10 single point on a slab in our DFT code, with a search for lower electronic states (198 atoms): 424 s on 16 vCPUs (AMD EPYC).", "optB88-vdW single point on a slab in our DFT code, with a search for lower electronic states (198 atoms): 116 s on 16 vCPUs (AMD EPYC).", "RPBE single point on a slab in our DFT code, with a search for lower electronic states (198 atoms): 100 s on 16 vCPUs (AMD EPYC).", "rev-vdW-DF2 single point on a slab in our DFT code, with a search for lower electronic states (209 atoms): 631 s on 32 vCPUs (AMD EPYC).", "r²SCAN+rVV10 single point on a slab in our DFT code, with a search for lower electronic states (209 atoms): 540 s on 32 vCPUs (Intel Xeon).", "optB88-vdW single point on a slab in our DFT code, with a search for lower electronic states (209 atoms): 104 s on 32 vCPUs (AMD EPYC).", "RPBE single point on a slab in our DFT code, with a search for lower electronic states (209 atoms): 83 s on 32 vCPUs (AMD EPYC).", "rev-vdW-DF2 force constants of an adsorbate by finite differences in our DFT code, 2 runs (209 atoms): 1,435 to 1,473 s each on 16 vCPUs (Intel Xeon)."]}